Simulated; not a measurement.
{"formula": "Sc2Au2Zn", "space_group": "P4/mbm", "property": "Mössbauer parameters", "of": {"nucleus": "197Au"}, "method": {"name": "r²SCAN", "program": "dft", "known_error": "Those of linear gold(I) were 11 to 38% too small, and those of square-planar gold(III) up to 1.9 mm/s off, most of all where the measured one is near zero."}, "notes": ["Spin–orbit coupling is left out, which can move the gradients at and beside Au. In our tests it moved some heavy elements' by next to nothing, and Bi's in Bi₂Se₃ by over half.", "The line was fitted to shifts from −1.47 to +2.45 mm/s, so one outside that range may be further off."], "values": {"sites": {"Au": {"isomer_shift_mm_per_s": null, "quadrupole_splitting_mm_per_s": 2.22, "Vzz_1e21_V_per_m2": 20.1, "asymmetry": 0.5, "Vzz_axis": "along c"}}}, "structure": {"cell": {"a": 7.441, "c": 3.505}, "sites": [["Sc", "4g", 0.166, 0.666, 0], ["Au", "4h", 0.3644, 0.8644, 0.5], ["Zn", "2b", 0, 0, 0.5]], "relaxed_in": "r²SCAN", "starting_structure": "a calculated one from the Alexandria database"}, "ground_state": {"method": "r²SCAN", "program": "dft", "energy_above_hull_meV_per_atom": 73, "magnetic_order": "none"}, "notes_on_the_results": {"notes": ["The parameters are for atoms at rest. Velocities are for the γ ray of 77.3 keV. The splitting has the sign of eQVzz, for the ground level's tabulated quadrupole moment Q of +547 mb (Stone, IAEA, INDC(NDS)-0833, 2021).", "At Au the isomer shift comes out as +6.64 mm/s.", "By Löwdin's projections in the DFT code, Au's d orbitals hold 9.59 electrons, and dxy + dx²−y² − (dxz + dyz)/2 − dz² is 0.00, with z along the axis of Vzz. These counts move charge from anions to cations, so they compare only between sites with like neighbours, and to about 0.03 electron. A positive imbalance makes Vzz more positive, but uneven p orbitals, which aren't counted, often outweigh it.", "The isomer shift is against a source in Pt, from the density at the nucleus by a straight line that is fitted to the measured shifts of 12 sites. It misses those by nearly a fifth of their range, so the shift isn't given as a value."]}, "run_times": {"this_property": ["r²SCAN single point with electric field gradients (10 atoms, 2,106 k-points): 1.7 min on 4 vCPUs (Intel Xeon).", "r²SCAN single point with electric field gradients on a coarser k-mesh as a check (10 atoms, 980 k-points): 52 s on 4 vCPUs (Intel Xeon).", "r²SCAN single point (10 atoms, 448 k-points): 20 s on 4 vCPUs (AMD EPYC).", "Together these used 12 vCPU-minutes."]}}